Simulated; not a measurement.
{"material": "RuZn₃ on GaN(000-1)", "family": "contacts to nitride semiconductors", "design": {"semiconductor": "GaN", "face": "(000-1)", "contact": "RuZn3"}, "name": "RuZn₃ on GaN(000-1)", "semiconductor": "GaN", "semiconductor_face": "(000-1)", "contact": "RuZn3", "contact_structure": "relaxed from COD 7007706", "contact_space_group": "I4/mmm", "spin": "none, so any magnetic order is left out", "terminating_element": null, "segregated_element": null, "method": "Periodic cells of alternating semiconductor and contact, each with two interfaces and its own orientation of the contact, which takes the strain. The learned potential PET-MAD chose each cell's endings and arrangement. Our DFT code then relaxed all but the semiconductor's middle in r²SCAN (PAW, 480 eV). A barrier joins r²SCAN's Fermi level to the bulk's HSE06 band edges through the electrostatic potential in that middle, with spin–orbit coupling in the valence edge. It is the named face's, and the interface energy is the mean of that face's and the opposite one's. The interface energy is against the bulk semiconductor and the strained contact, whose strain energy is the learned potential's, at the chemical potentials given, and against the pure element for any added atoms. A relaxation has settled once its forces are under 0.12 eV/Å and the next step promises under 0.03 eV, or once they are under 0.35 eV/Å and two steps have gained under 0.03 eV.", "check_against_measurements": {"summary": "This method failed its comparison with measurements on such contacts. Against published electron barriers of 13 contacts on GaN and AlN, it was 1.16 eV off (root mean square), though studies of n-type and p-type layers differ by more than that among themselves. Within one study, the difference between two contacts was 1.00 eV off, which is worse than the 0.42 eV of predicting none. AlGaN₂, BN, most compounds and interface energies are unchecked. That comparison came before the search was made to favour stoichiometric faces, and a rerun of most of its cases was still worse than predicting none. The calculated gaps of GaN and AlN are 3.15 and 5.61 eV, against a measured 3.43 (Liu et al., MRS Proceedings) and 6.02 (Physical Review B 82, 075208, 2010). So these values are this method's, and aren't known to be a real contact's.", "properties": {}}, "notes": ["with one cell, the barrier is that of the arrangement found, and another search could give a different one", "on this polar face the barrier is rough, as the potential's slope in the semiconductor's middle is followed in a straight line to the face", "every interface is clean and at 0 K; the search lets the outer 3 to 4 Å of each crystal mix, which for a reactive metal can take up most or all of the contact, as that may be only 11 Å thick", "the search is short and can miss the lowest arrangement, and the barriers have no image lowering or band bending", "the k-mesh is shifted to leave out the zone's centre, so states at a band's very edge aren't sampled; a negative barrier means that the Fermi level lies in the band, and its size is rough", "VASP supplied the band edges' small steps from the k-mesh to the true extrema, and the spin–orbit shift", "the search could add or remove outer atoms, so the element that meets the contact needn't be the one that usually ends this face"], "electron_barrier_eV": 1.78, "hole_barrier_eV": 1.38, "hse06_band_gap_eV": 3.15, "interface_energy_J_per_m2": 1.34, "values_are": "means over the cells", "cells_without_a_result": 0, "barrier_standard_error_eV": 0.27, "barrier_standard_error_is": "from the 0.27 eV by which such a contact's cells usually scatter", "chemical_potentials_against_the_elements_eV": {"Ga": -0.65, "N": -0.65, "Ru": -0.34, "Zn": -0.11}, "cells": [{"contact_face": "(001)", "contact_strains_percent": [4.3, 0.4], "area_angstrom2": 44.0, "formula": "Ga40N41Ru12Zn41", "electron_barrier_eV": 1.78, "hole_barrier_eV": 1.38, "interface_energy_J_per_m2": 1.34, "rough_electron_barrier_at_the_opposite_face_eV": 0.95, "k_mesh": [6, 4, 1], "largest_force_eV_per_angstrom": 0.078, "relaxation_settled": true, "thickest_mixed_layer_angstrom": 0.0, "contact_atoms": 53, "contact_atoms_over_3.6_angstrom_from_the_semiconductors": 41, "structure_from_the_learned_potential": {"lattice_angstrom": [[4.783, 2.761, 0.0], [-6.377, 5.523, 0.0], [-2.021, 0.499, 38.117]], "species": ["Ru", "Ru", "Ru", "Zn", "Zn", "Zn", "Zn", "Zn", "Zn", "Zn", "Zn", "Zn", "N", "Ga", "N", "Ga", "N", "Ga", "Ga", "N", "N", "Ga", "N", "Ga", "Ga", "Ga", "Ga", "Ga", "N", "N", "N", "N", "N", "Ga", "Ga", "Ga", "Ga", "Ga", "N", "N", "N", "N", "N", "Ga", "Ga", "Ga", "Ga", "Ga", "N", "N", "N", "N", "N", "Ga", "Ga", "Ga", "Ga", "Ga", "N", "N", "N", "N", "N", "Ga", "Ga", "Ga", "Ga", "Ga", "N", "N", "N", "N", "N", "Ga", "Ga", "Ga", "Ga", "Ga", "N", "N", "N", "N", "N", "Ga", "Ga", "Ga", "Ga", "Ga", "N", "N", "N", "N", "N", "Zn", "Zn", "Zn", "Zn", "Zn", "Zn", "Zn", "Zn", "Ru", "Ru", "Ru", "Zn", "Zn", "Zn", "Zn", "Zn", "Zn", "Ru", "Ru", "Ru", "Zn", "Zn", "Zn", "Zn", "Zn", "Zn", "Zn", "Zn", "Zn", "Zn", "Zn", "Zn", "Ru", "Ru", "Ru", "Zn", "Zn", "Zn", "Zn", "Zn", "Zn"], "cartesian_positions_angstrom": [[-0.703, 5.115, -12.66], [-4.44, 6.078, -12.555], [3.054, 4.156, -12.551], [-3.093, 3.734, -12.439], [-2.019, 7.402, -12.456], [0.622, 2.831, -12.456], [2.504, 2.346, -10.578], [-1.173, 3.313, -10.602], [1.101, 4.606, -10.617], [-0.245, 6.935, -10.617], [-2.5, 5.611, -10.601], [0.098, 0.997, -10.575], [-3.123, 3.715, -9.942], [-1.598, 6.458, -8.191], [0.011, -0.005, -7.454], [-3.187, 3.681, -8.04], [1.598, 2.769, -7.455], [-4.791, 6.463, -8.118], [3.205, 3.661, -8.11], [-3.198, 5.545, -7.471], [-0.019, 5.508, -7.484], [0.015, 3.667, -8.189], [-1.578, 2.741, -7.47], [-3.19, 5.533, -5.506], [-1.586, 2.755, -5.505], [-0.01, 5.515, -5.521], [0.004, -0.006, -5.496], [1.592, 2.765, -5.496], [-4.785, 6.445, -4.872], [-3.191, 3.68, -4.892], [-1.594, 6.439, -4.873], [3.191, 3.677, -4.874], [-0.002, 3.682, -4.872], [-4.783, 6.443, -2.917], [-3.188, 3.682, -2.917], [-1.594, 6.443, -2.917], [3.188, 3.682, -2.917], [0.0, 3.682, -2.917], [-3.188, 5.522, -2.277], [-1.594, 2.761, -2.277], [0.0, 5.522, -2.277], [0.0, 0.0, -2.277], [1.594, 2.761, -2.277], [-3.188, 5.522, -0.32], [-1.594, 2.761, -0.32], [0.0, 5.522, -0.32], [0.0, 0.0, -0.32], [1.594, 2.761, -0.32], [-4.783, 6.443, 0.32], [-3.188, 3.682, 0.32], [-1.594, 6.443, 0.32], [3.188, 3.682, 0.32], [0.0, 3.682, 0.32], [-4.783, 6.443, 2.277], [-3.188, 3.682, 2.277], [-1.594, 6.443, 2.277], [3.188, 3.682, 2.277], [0.0, 3.682, 2.277], [-3.188, 5.522, 2.917], [-1.594, 2.761, 2.917], [0.0, 5.522, 2.917], [0.0, 0.0, 2.917], [1.594, 2.761, 2.917], [-3.186, 5.527, 4.869], [-1.594, 2.764, 4.868], [-0.001, 5.526, 4.869], [0.001, 0.002, 4.869], [1.595, 2.763, 4.868], [-4.783, 6.444, 5.509], [-3.19, 3.685, 5.504], [-1.594, 6.446, 5.515], [3.188, 3.683, 5.505], [0.001, 3.683, 5.506], [-3.19, 3.688, 7.454], [3.187, 3.683, 7.455], [-4.782, 6.445, 7.461], [0.003, 3.683, 7.458], [-1.593, 6.449, 7.471], [-1.598, 2.764, 8.083], [0.003, 5.522, 8.098], [-3.189, 5.525, 8.103], [1.596, 2.761, 8.099], [-0.003, 0.011, 8.107], [-1.611, 2.767, 10.024], [0.015, 5.517, 10.048], [-3.187, 5.522, 10.056], [1.604, 2.752, 10.05], [-0.007, 0.035, 10.061], [-1.591, 6.455, 10.65], [0.003, 3.668, 10.66], [-3.187, 3.686, 10.693], [3.173, 3.705, 10.699], [-4.774, 6.441, 10.706], [-1.206, 6.703, 12.494], [-0.247, 3.378, 12.541], [2.866, 3.771, 12.634], [-4.554, 6.432, 12.655], [-3.153, 3.744, 12.656], [-2.564, 5.69, 14.398], [0.878, 4.676, 14.426], [-0.084, 0.966, 14.45], [-4.886, 4.402, 14.599], [-1.531, 3.146, 14.617], [2.248, 2.394, 14.667], [-4.549, 6.098, 16.436], [-0.855, 5.158, 16.276], [2.822, 4.206, 16.43], [-2.168, 7.468, 16.312], [-3.234, 3.781, 16.426], [0.426, 2.839, 16.37], [2.335, 2.392, 18.136], [-0.362, 6.97, 18.091], [-1.371, 3.339, 18.114], [-2.713, 5.618, 18.293], [0.989, 4.698, 18.303], [-0.066, 1.006, 18.306], [-4.582, 6.062, 20.072], [-0.869, 5.162, 20.085], [2.862, 4.248, 20.069], [-2.192, 7.45, 20.083], [-3.26, 3.783, 20.071], [0.472, 2.858, 20.072], [2.329, 2.392, 21.845], [-0.335, 6.994, 21.862], [-1.393, 3.318, 21.85], [-2.731, 5.607, 22.041], [1.005, 4.693, 22.023], [-0.064, 1.02, 22.02], [0.47, 2.856, 23.766], [-2.186, 7.475, 23.771], [-3.257, 3.751, 23.778], [2.863, 4.236, 23.765], [-4.604, 6.083, 23.776], [-0.84, 5.15, 23.776]]}, "structure_relaxed_in_r2scan": {"lattice_angstrom": [[4.783, 2.761, 0.0], [-6.377, 5.523, 0.0], [-2.023, 0.503, 38.203]], "species": ["Ru", "Ru", "Ru", "Zn", "Zn", "Zn", "Zn", "Zn", "Zn", "Zn", "Zn", "Zn", "N", "Ga", "N", "Ga", "N", "Ga", "Ga", "N", "N", "Ga", "N", "Ga", "Ga", "Ga", "Ga", "Ga", "N", "N", "N", "N", "N", "Ga", "Ga", "Ga", "Ga", "Ga", "N", "N", "N", "N", "N", "Ga", "Ga", "Ga", "Ga", "Ga", "N", "N", "N", "N", "N", "Ga", "Ga", "Ga", "Ga", "Ga", "N", "N", "N", "N", "N", "Ga", "Ga", "Ga", "Ga", "Ga", "N", "N", "N", "N", "N", "Ga", "Ga", "Ga", "Ga", "Ga", "N", "N", "N", "N", "N", "Ga", "Ga", "Ga", "Ga", "Ga", "N", "N", "N", "N", "N", "Zn", "Zn", "Zn", "Zn", "Zn", "Zn", "Zn", "Zn", "Ru", "Ru", "Ru", "Zn", "Zn", "Zn", "Zn", "Zn", "Zn", "Ru", "Ru", "Ru", "Zn", "Zn", "Zn", "Zn", "Zn", "Zn", "Zn", "Zn", "Zn", "Zn", "Zn", "Zn", "Ru", "Ru", "Ru", "Zn", "Zn", "Zn", "Zn", "Zn", "Zn"], "cartesian_positions_angstrom": [[-0.701, 5.108, -12.675], [-4.42, 6.073, -12.512], [3.028, 4.158, -12.506], [-3.091, 3.733, -12.498], [-2.013, 7.413, -12.468], [0.624, 2.819, -12.469], [2.517, 2.349, -10.571], [-1.179, 3.324, -10.649], [1.073, 4.624, -10.662], [-0.226, 6.906, -10.67], [-2.478, 5.598, -10.653], [0.114, 0.997, -10.572], [-3.122, 3.716, -9.943], [-1.597, 6.455, -8.208], [0.015, -0.014, -7.446], [-3.192, 3.68, -8.047], [1.59, 2.781, -7.447], [-4.798, 6.474, -8.111], [3.209, 3.654, -8.097], [-3.2, 5.551, -7.475], [-0.025, 5.509, -7.478], [0.008, 3.674, -8.211], [-1.576, 2.739, -7.472], [-3.19, 5.534, -5.512], [-1.586, 2.755, -5.51], [-0.013, 5.515, -5.524], [0.005, -0.008, -5.492], [1.589, 2.77, -5.494], [-4.784, 6.448, -4.869], [-3.192, 3.681, -4.89], [-1.595, 6.438, -4.867], [3.192, 3.679, -4.868], [-0.004, 3.684, -4.867], [-4.783, 6.443, -2.917], [-3.188, 3.682, -2.917], [-1.594, 6.443, -2.917], [3.188, 3.682, -2.917], [0.0, 3.682, -2.917], [-3.188, 5.522, -2.277], [-1.594, 2.761, -2.277], [0.0, 5.522, -2.277], [0.0, 0.0, -2.277], [1.594, 2.761, -2.277], [-3.188, 5.522, -0.32], [-1.594, 2.761, -0.32], [0.0, 5.522, -0.32], [0.0, 0.0, -0.32], [1.594, 2.761, -0.32], [-4.783, 6.443, 0.32], [-3.188, 3.682, 0.32], [-1.594, 6.443, 0.32], [3.188, 3.682, 0.32], [0.0, 3.682, 0.32], [-4.783, 6.443, 2.277], [-3.188, 3.682, 2.277], [-1.594, 6.443, 2.277], [3.188, 3.682, 2.277], [0.0, 3.682, 2.277], [-3.188, 5.522, 2.917], [-1.594, 2.761, 2.917], [0.0, 5.522, 2.917], [0.0, 0.0, 2.917], [1.594, 2.761, 2.917], [-3.187, 5.526, 4.874], [-1.594, 2.763, 4.873], [-0.002, 5.524, 4.874], [0.001, -0.0, 4.873], [1.594, 2.762, 4.872], [-4.783, 6.443, 5.501], [-3.19, 3.684, 5.497], [-1.594, 6.445, 5.508], [3.188, 3.682, 5.497], [0.0, 3.683, 5.499], [-3.192, 3.687, 7.453], [3.187, 3.682, 7.453], [-4.782, 6.443, 7.46], [0.003, 3.682, 7.457], [-1.594, 6.448, 7.472], [-1.598, 2.764, 8.068], [0.004, 5.521, 8.086], [-3.189, 5.523, 8.09], [1.597, 2.76, 8.083], [-0.003, 0.011, 8.093], [-1.612, 2.766, 10.02], [0.013, 5.513, 10.046], [-3.192, 5.518, 10.054], [1.604, 2.749, 10.045], [-0.01, 0.032, 10.057], [-1.593, 6.451, 10.632], [0.004, 3.665, 10.642], [-3.188, 3.683, 10.682], [3.172, 3.704, 10.682], [-4.777, 6.44, 10.691], [-1.19, 6.72, 12.471], [-0.242, 3.341, 12.523], [2.846, 3.774, 12.62], [-4.546, 6.429, 12.646], [-3.148, 3.741, 12.654], [-2.573, 5.683, 14.385], [0.874, 4.675, 14.405], [-0.081, 0.98, 14.419], [-4.91, 4.393, 14.586], [-1.522, 3.161, 14.597], [2.264, 2.399, 14.646], [-4.55, 6.104, 16.422], [-0.861, 5.157, 16.271], [2.823, 4.209, 16.412], [-2.171, 7.469, 16.304], [-3.237, 3.778, 16.414], [0.43, 2.842, 16.351], [2.335, 2.402, 18.128], [-0.375, 6.972, 18.085], [-1.356, 3.334, 18.105], [-2.719, 5.613, 18.289], [0.992, 4.704, 18.297], [-0.061, 1.008, 18.303], [-4.582, 6.068, 20.096], [-0.87, 5.156, 20.103], [2.867, 4.244, 20.092], [-2.202, 7.442, 20.103], [-3.253, 3.782, 20.089], [0.478, 2.861, 20.095], [2.33, 2.391, 21.882], [-0.344, 6.99, 21.885], [-1.385, 3.324, 21.884], [-2.748, 5.598, 22.13], [1.027, 4.698, 22.092], [-0.072, 1.028, 22.094], [0.473, 2.861, 23.834], [-2.19, 7.479, 23.826], [-3.261, 3.744, 23.841], [2.864, 4.237, 23.849], [-4.613, 6.084, 23.834], [-0.837, 5.147, 23.82]]}}], "notes_on_the_results": {"known_limit": "This design's search didn't favour stoichiometric faces.", "notes": ["the chemical potentials given are in the middle of the range that the two crystals allow; the search could add or remove atoms at those, as if from a reservoir, and the interface energy includes what that gained; had the two crystals been their only source, with pure elements left over, the same cells would give about 1.6 J/m², or less if those elements reacted in turn"]}, "run_times": ["structure search with the learned potential PET-MAD (134 atoms): 1,072 s on 16 vCPUs (AMD EPYC).", "r²SCAN relaxation in our DFT code (134 atoms): 144 s on 16 vCPUs (AMD EPYC).", "r²SCAN single point in our DFT code (134 atoms): 2,689 s on 16 vCPUs (Intel Xeon)."]}